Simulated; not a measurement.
{"formula": "YPdGe", "space_group": "Imm2", "property": "pair of antisites", "of": {"defect": "Ge and Pd on each other's sites", "charge": 0}, "method": {"name": "r²SCAN supercell, relaxed in a fixed cell", "program": "dft", "known_error": "It wasn't checked against measurement; in our tests larger cells changed it by up to 0.52 eV, and may change it by more where the two atoms aren't neighbours or leave their sites."}, "notes": ["Two nearby atoms of unlike elements, from among Ge, Pd and Y, were exchanged in a supercell of 72 atoms that repeats every 11.4 Å, and all atoms were relaxed in the fixed cell.", "An element's sites are numbered in the order in which the structure lists them."], "values": {"energy_to_exchange_two_nearby_atoms_eV": 1.44}, "structure": {"cell": {"a": 4.379, "b": 21.073, "c": 7.587}, "sites": [["Y", "2a", 0, 0, 0], ["Y", "2b", 0, 0.5, 0.0838], ["Y", "4d", 0, 0.1665, 0.0839], ["Y", "4d", 0, 0.3327, 0.0083], ["Pd", "4d", 0, 0.0719, 0.3725], ["Pd", "4d", 0, 0.233, 0.7164], ["Pd", "4d", 0, 0.396, 0.3768], ["Ge", "4d", 0, 0.0944, 0.7044], ["Ge", "4d", 0, 0.2647, 0.3872], ["Ge", "4d", 0, 0.4356, 0.7038]], "relaxed_in": "r²SCAN", "starting_structure": "a calculated one from the Materials Project"}, "ground_state": {"method": "r²SCAN", "program": "dft", "energy_above_hull_meV_per_atom": 0, "magnetic_order": "none"}, "notes_on_the_results": {"notes": ["The cheapest pair that stays exchanged is Ge2–Pd2 (2.54 Å), whose exchange takes 1.44 eV.", "The mean distance to the atoms that were nearest to each site goes from 2.61 to 2.73 Å with Pd on Ge2's site (3 Pd and 1 Ge, which end at 2.44 to 2.99 Å) and from 2.56 to 2.53 Å with Ge on Pd2's site (1 Pd and 2 Ge). Those atoms are each site's nearest before the swap, and needn't be so afterwards.", "A learned potential (PET-OMat) gave DFT its first guesses, and found no other low minimum by pushing the atoms around this pair, leaving aside any in which it goes back. Also relaxed: Ge1–Pd3 (2.56 Å), 0.05 eV higher; Ge2–Pd2 (2.59 Å), 0.10 eV higher; Ge3–Pd1 (2.54 Å), 0.16 eV higher; Ge1–Pd1 (2.56 Å), 0.24 eV higher; Ge3–Pd3 (2.62 Å), 0.27 eV higher; Ge1–Pd2 (2.92 Å), 0.71 eV higher; Ge2–Pd3 (2.77 Å), 0.76 eV higher; Ge3–Pd2 (4.27 Å), 1.01 eV higher; Ge2–Pd1 (4.07 Å), 1.12 eV higher; Ge3–Y1 (3.01 Å), 2.99 eV higher; Pd3–Y2 (5.38 Å), 3.23 eV higher; Pd1–Y3 (5.48 Å), 3.33 eV higher; and 18 more. Part of that comparison is only on the relaxation's coarser k-points. Pd3–Y3 (3.00 Å), Pd1–Y2 (3.11 Å), Pd2–Y4 (3.05 Å), Pd1–Y3 (2.96 Å), Pd3–Y4 (3.10 Å), Pd3–Y1 (3.24 Å), Pd1–Y1 (3.21 Å), Pd3–Y2 (3.12 Å), Ge1–Y4 (3.06 Å), Ge2–Y3 (3.02 Å), Ge2–Y3 (3.09 Å) and Ge3–Y3 (3.20 Å) don't count, since on relaxing one of the two atoms goes back to its own site. Further pairs were relaxed only with that potential, which puts Pd2–Y4 (3.03 Å), Pd2–Y3 (3.12 Å), Pd2–Y3 (3.21 Å) and 19 more higher, though it can misrank them."]}, "run_times": {"this_property": ["The learned potential PET-OMat, relaxations of a supercell with an antisite pair, 2 runs (72 atoms): 80 s (41 defect positions) and 1.8 min (22 defect positions) on 16 vCPUs.", "r²SCAN relaxation in a fixed cell, 45 runs (72 atoms, 18 k-points): from 2.4 min (5 steps) to 14 min (17 steps) on 16 vCPUs, summing to 4.1 h.", "r²SCAN single point, 93 runs: from 19 s (18 atoms, 72 k-points) to 11 min (72 atoms, 120 k-points) on 16 vCPUs, summing to 8.0 h.", "Together these used 194 vCPU-hours.", "Its runs, timed or not, include those on the perfect crystal."]}}